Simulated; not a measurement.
{"formula": "ZnS", "space_group": "F-43m", "property": "the elastic constants, and the bulk, shear and Young's moduli", "method": {"name": "small strains, starting from the crystal as relaxed in MS2", "program": "VASP 6.6.1", "run_in": "MS2", "as_run": ["VASP strained the relaxed crystal, in MS2."], "in_general": "The cell is strained slightly along each independent direction, its atoms are relaxed, and the elastic constants are read from the stresses, in the ground state's own method and magnetic order. The moduli are Hill's means for a dense polycrystal at 0 K. They say how a perfect crystal gives at first, and nothing of when it yields or breaks. Our DFT code, VASP or ABINIT gives the forces and stresses, and our own scripts fit the constants to them. Outside our DFT code they also relax the atoms, and they correct VASP's stress for its cutoff."}, "notes": ["VASP strained the relaxed crystal, in MS2."], "structure": {"cell": {"a": 5.381}, "sites": [["Zn", "4a", 0, 0, 0], ["S", "4c", 0.25, 0.25, 0.25]], "relaxed_in": "MS2", "starting_structure": "a measured one from the Crystallography Open Database"}, "values": {"bulk_modulus_in_GPa": 80, "shear_modulus_in_GPa": 35, "Young's_modulus_in_GPa": 92}, "notes_on_the_results": {"notes": ["Elastic constants in GPa (atoms relaxed under strains of about 1%): C₁₁ = 108, C₁₂ = 65.7, C₄₄ = 49.4.", "A polycrystal, by Hill's mean: bulk modulus 79.7 GPa, shear modulus 35.1 GPa, Young's modulus 91.8 GPa, Poisson's ratio 0.31."]}, "run_times": {"this_calculation": ["The learned potential PET-OMat, finite-difference Hessian to precondition DFT's relaxation, 2 runs (2 atoms): 10 to 11 s each on 4 vCPUs (AMD EPYC).", "VASP, MS2 relaxation in a fixed cell for the elastic constants, 2 runs (2 atoms, 8×8×8 k-mesh): 1.7 min (2 steps) and 2.2 min (3 steps) on 4 vCPUs (Intel Xeon).", "Together these used 17 vCPU-minutes."]}}